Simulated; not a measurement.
{"fragment": "CH2C", "formula": "C2H2", "face": "Mo(321)", "about": "Part of a network of reactions for the thermal atomic layer deposition of Mo on itself. The slab was cut from the crystal at rev-vdW-DF2's lattice (a = 3.149 Å), and is 8.2 Å thick, with its lowest 45% of atoms held. It has narrow (110) terraces, between close-packed steps. In rev-vdW-DF2's tests of this slab with Cl, CO and an adatom, a finer k-mesh than the energies' moved an energy of adsorption by up to 0.02 eV (0.9%), a wider cell (where the site was the same) by 0.010 eV (0.5%), and more held layers by 0.007 eV (0.4%), where the percentages are of those energies' mean size.", "method": "Plane-wave PAW DFT. rev-vdW-DF2 made the structures and vibrations, from starts that learned potentials proposed, and r²SCAN+rVV10, optB88-vdW and RPBE are single points on those structures. optB88-vdW is close kin to rev-vdW-DF2, so their agreement shows little, and RPBE has no dispersion, so it binds large fragments too weakly. A star marks what is adsorbed. Each fragment is alone in its cell on a clean face, where a film that grows is crowded and rough. Energies are electronic, with no zero-point energy unless they say so. The slab is Mo66, with its lowest 30 atoms held, in a cell of 1.11 nm² by 22.5 Å, with a dipole correction. Its k-mesh is 2×2 shifted for structures and 3×3 for energies, which are extrapolated from a Gaussian smearing of 0.2 eV. Each energy had a search for lower electronic states. rev-vdW-DF2's also tested for a magnet, and the other methods have spin only where it found one. Free molecules and solids were relaxed in rev-vdW-DF2 too, in cells and meshes of their own, and each method has one cutoff for them and the slab. Atoms count as bonded within 1.22 times the sum of their covalent radii plus 0.1 Å, and hollows of different stacking aren't told apart. Wavenumbers are with the slab held still, so by the reduced mass the stretch of a bond to one of its atoms is too low, by up to about half where that atom is much the lighter.", "search": "The learned potential PET-MAD relaxed 40 starts, which were made by docking it at random sites. It then tried 16 changes to the lowest. Another learned potential relaxed 96 more starts. DFT relaxed 5 of the proposed structures.", "known_errors": ["Against 9 binding energies of H, O and small molecules on Ru, Rh and Ir, derived from measurements, the mean absolute error was 0.33 eV (29% of the mean size) in rev-vdW-DF2, 0.49 (43%) in r²SCAN+rVV10, 0.33 (29%) in optB88-vdW and 0.29 (25%) in RPBE. In rev-vdW-DF2, all of them were too strong. RPBE's error is mostly that of NH₃ and two alkanes, which it binds too weakly or not at all. In rev-vdW-DF2, 7 differences between them of over 0.2 eV (0.61 on average) were 25% off, and 100% had the right sign. So rev-vdW-DF2 missed our pass mark (0.2 eV and 25%, with differences under 50% off and 85% right in sign). Trends between faces are barely tested. No measured case had a halogen, a precursor or a large ligand, or was on Mo or a compound.", "A random 75 early fragments were searched again, about three times as hard and from another seed. In rev-vdW-DF2 that found a state over 0.1 eV lower (3% of a mean formation energy) in 6 of them, by at most 0.8 eV. The larger ones among them had had about 50 to 65 starts on PET-MAD, where later ones have 112."], "formation_energy_eV": {"reaction": "2 CH4(g) → CH2C* + 3 H2(g)", "rev-vdW-DF2": 1.07, "r²SCAN+rVV10": 1.17, "optB88-vdW": 1.18, "RPBE": 1.94, "range": "0.87 eV, 65% of their mean size (0.11 eV without RPBE)", "signs": "agree"}, "in_rev-vdW-DF2": {"bonded": "C to 3 Mo (×2); H to 1 Mo", "bonds_to_the_slab_Å": {"C1–Mo(s)": [2.06, 2.14, 2.15], "C2–Mo(s)": [2.36, 2.46, 2.49], "H3–Mo(s)": [2.16]}, "own_bonds_Å": {"C1–C2": 1.46, "C2–H3": 1.14, "C2–H4": 1.12}, "bader_charge_e": -1.23, "bader_charges_e": {"C1": -0.83, "C2": -0.38, "H3": -0.03, "H4": 0.01}, "work_function_eV": {"clean": 4.45, "with_it": 4.38}, "d_band_centre_of_the_bonded_atoms_when_clean_eV": -0.19, "largest_move_of_a_slab_atom_Å": 0.1, "wavenumbers_cm-1": "245 318 333 422 492 632 929 1013 1103 1290 2518 2746", "poses_and_their_eV_above_it_on_the_structures_mesh": [["C to 3 Mo (×2); H to 1 Mo", 0.0], ["C to 4 Mo; C to 2 Mo", 0.1], ["C to 4 Mo; C to 2 Mo", 0.23], ["C to 4 Mo; C to 1 Mo", 0.24]], "structure_Å": "C1 0.00 0.00 0.32; C2 -0.96 -0.93 0.90; H3 -0.46 -1.80 1.46; H4 -1.71 -0.46 1.58; Mo(s) -1.10 -0.58 -1.42; Mo(s) -0.14 1.91 -0.66; Mo(s) 1.82 -0.04 -0.66; Mo(s) -1.10 -3.25 -0.01; Mo(s) -3.21 -1.38 0.02"}, "run_times": ["a search for a fragment's poses with the learned potential PET-MAD (70 atoms): 170 s on 16 vCPUs (Intel Xeon).", "relaxations with a learned potential, and not DFT (70 atoms): 11 s on one shared H100.", "rev-vdW-DF2 relaxation of a slab, 6 runs (66 to 70 atoms): 29 to 334 s each on 16 vCPUs (AMD EPYC, Intel Xeon).", "rev-vdW-DF2 single point on a slab, with a search for lower electronic states, 4 runs (66 to 70 atoms): 15 to 393 s each on 16 vCPUs (AMD EPYC).", "r²SCAN+rVV10 single point on a slab, with a search for lower electronic states, 2 runs (66 to 70 atoms): 109 to 231 s each on 16 vCPUs (AMD EPYC, Intel Xeon).", "optB88-vdW single point on a slab, with a search for lower electronic states, 2 runs (66 to 70 atoms): 31 to 155 s each on 16 vCPUs (AMD EPYC, Intel Xeon).", "RPBE single point on a slab, with a search for lower electronic states, 2 runs (66 to 70 atoms): 29 to 135 s each on 16 vCPUs (AMD EPYC, Intel Xeon).", "rev-vdW-DF2 force constants of an adsorbate by finite differences in the DFT code (70 atoms): 553 s on 16 vCPUs (AMD EPYC)."]}